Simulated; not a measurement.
{"formula": "Y5Ir2In", "space_group": "I4/mcm", "property": "Mössbauer parameters", "of": {"nucleus": "193Ir"}, "method": {"name": "r²SCAN", "program": "dft", "known_error": "These runs use the DFT code's usual PAW data, as the ground state did."}, "notes": ["The hyperfine field rests on the calculated magnetic order, leaves out its orbital and dipolar parts, which can be as large, and isn't given as a value. It has hardly been tested at this nucleus, and may be several times off.", "Spin–orbit coupling is left out, which can move the gradients at and beside Ir and In. In our tests it moved some heavy elements' by next to nothing, and Bi's in Bi₂Se₃ by over half.", "The gradients are those of the magnetic state, whose order, uneven filling of the orbitals or slight distortion can give a site a gradient or an asymmetry that the structure's symmetry forbids."], "caution": "The crystal's structure or ground state is in some doubt; see the notes after the results.", "values": {"sites": {"Ir": {"isomer_shift_mm_per_s": 2.47, "quadrupole_splitting_mm_per_s": -2.32, "Vzz_1e21_V_per_m2": -15.0, "asymmetry": 0.21, "Vzz_axis": "at right angles to c (towards a neighbouring Ir)", "contact_hyperfine_field_T": null}}}, "structure": {"cell": {"a": 7.781, "c": 13.573}, "sites": [["Y", "4c", 0, 0, 0], ["Y", "16l", 0.1586, 0.6586, 0.1332], ["Ir", "8h", 0.3589, 0.8589, 0], ["In", "4a", 0, 0, 0.25]], "relaxed_in": "r²SCAN", "starting_structure": "a calculated one from the Alexandria database"}, "ground_state": {"method": "r²SCAN", "program": "dft", "energy_above_hull_meV_per_atom": 9, "magnetic_order": "ferromagnetic", "kind_of_order_is_decided_in_this_method": false}, "notes_on_the_results": {"notes": ["The parameters are for atoms at rest. Velocities are for the γ ray of 73 keV. The splitting has the sign of eQVzz, for the ground level's tabulated quadrupole moment Q of +751 mb (Stone, IAEA, INDC(NDS)-0833, 2021).", "At Ir the calculation gives a contact hyperfine field of +1.7 T, counted as positive along the crystal's net spin moment.", "By Löwdin's projections in the DFT code, Ir's d orbitals hold 8.17 electrons, and dxy + dx²−y² − (dxz + dyz)/2 − dz² is +0.05, with z along the axis of Vzz. These counts move charge from anions to cations, so they compare only between sites with like neighbours, and to about 0.03 electron. A positive imbalance makes Vzz more positive, but uneven p orbitals, which aren't counted, often outweigh it.", "The isomer shift is against Ir metal, from the density at the nucleus by a straight line that is fitted to the measured shifts of 7 sites. So few sites make the known error itself unsure, and five of them are complex ions, which we calculated in salts of our own choice.", "The remaining notes are on the crystal's structure and ground state.", "The magnetic order is undecided, since the lowest states are too close to rank with confidence. DFT often gives a metal weak moments that the real one lacks, so this one's may not be real."]}, "run_times": {"this_property": ["r²SCAN single point with electric field gradients (16 atoms, 8×8×8 k-mesh, spin-polarised): 66 s on 16 vCPUs (Intel Xeon).", "r²SCAN single point with electric field gradients on a coarser k-mesh as a check (16 atoms, 245 k-points, spin-polarised): 6.2 min on 4 vCPUs (Intel Xeon).", "r²SCAN single point (16 atoms, 245 k-points, spin-polarised): 66 s on 16 vCPUs (AMD EPYC).", "Together these used 60 vCPU-minutes."]}}